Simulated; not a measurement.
{"formula": "Ti4C3P", "space_group": "R-3m", "property": "plasma frequency and Fermi velocity", "method": {"name": "r²SCAN", "program": "The DFT code and BoltzTraP2 26.3.1", "known_error": "In our tests on 28 metals, its plasma frequencies missed the measured ones by 13% in the median and were mostly too high, most of all in the magnets Fe and FeSn, at 1.7 and 2.6 times the measured."}, "notes": ["BoltzTraP2 interpolated the bands from 625 irreducible k-points. The sums over the Fermi surface are at 300 K, without spin–orbit coupling. The plasma frequency is Drude's, unscreened. All electrons are taken to have one mean free path λ, which isn't calculated. Correlations that make electrons heavier are left out."], "structure": {"cell": {"a": 3.137, "c": 32.008}, "sites": [["Ti", "6c", 0, 0, 0.1124], ["Ti", "6c", 0, 0, 0.3708], ["C", "3a", 0, 0, 0], ["C", "6c", 0, 0, 0.255], ["P", "3b", 0, 0, 0.5]], "relaxed_in": "r²SCAN", "starting_structure": "a calculated one, made by putting other elements into a structure from the Materials Project or the Crystallography Open Database and relaxing it with the learned potential PET-OMat"}, "values": {"plasma_frequency_eV": 3.82, "rms_fermi_velocity_1e5_m_per_s": 5.48, "resistivity_times_mean_free_path_1e-16_ohm_m2": 18.6, "lowest_plasma_frequency_eV": 1.03, "highest_plasma_frequency_eV": 4.62, "resistivity_times_mean_free_path_along_best_axis_1e-16_ohm_m2": 12.7, "resistivity_times_mean_free_path_along_worst_axis_1e-16_ohm_m2": 252}, "ground_state": {"method": "r²SCAN", "program": "dft", "energy_above_hull_meV_per_atom": 40, "magnetic_order": "none"}, "notes_on_the_results": {"notes": ["The plasma frequency is 4.62 eV in the ab plane and 1.03 along c, with a root mean square of 3.82. On their own k-mesh, these sums have 0.21 states per eV and atom at the Fermi level.", "The resistivity times λ is 12.7 × 10⁻¹⁶ Ω m² in the ab plane and 252 along c, with a harmonic mean of 18.6."]}, "run_times": {"this_property": ["r²SCAN single point with band energies, 2 runs (8 atoms, 675 k-points): 12 s (bands at 228 k-points) and 14 s (bands at 111 k-points) on 4 vCPUs (AMD EPYC).", "r²SCAN single point with band energies, 3 runs (8 atoms, 675 k-points): from 6 s (bands at 625 k-points) to 8 s (bands at 320 k-points) on 16 vCPUs (AMD EPYC), summing to 21 s.", "BoltzTraP2, band interpolation and Boltzmann transport, 3 runs (8 atoms, 5 bands): from 5 s (111 irreducible k-points) to 6 s (625 irreducible k-points) on 4 vCPUs (AMD EPYC), summing to 16 s.", "Together these used 8.4 vCPU-minutes."]}}